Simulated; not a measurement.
{"formula": "Cs2VF6", "space_group": "Cmcm", "property": "refractive index and optical absorption", "method": {"name": "r²SCAN+U by independent particles, moved to HSE06's gap, without excitons, local fields, phonons or spin–orbit coupling", "program": "dft", "known_error": "We have no test on magnets, and in our tests on 54 other crystals with direct gaps over 1.2 eV, it missed the refractive index measured below the gap by 3% on average."}, "notes": ["The onsets share the error of HSE06's gap. In our tests on 44 magnetic insulators of 3d metals, HSE06 missed the measured gap, mostly an edge of absorption, by 0.7 eV on average, and was usually too wide.", "Coordinates of k are in the reciprocal axes of the conventional cell.", "The remaining notes are on the crystal's structure and ground state.", "In our tests on five chlorides and bromides, the gap in r²SCAN with a U was up to 1.5 eV too narrow. We have tested no fluoride, whose gap may be several eV too narrow.", "r²SCAN+U can choose the wrong magnetic order, or give one to a crystal that really has none.", "A U can give moments to a compound with one d electron that really has none, as it does the metal SrVO₃, and VO₂, whose ions really pair."], "caution": "Some of these results are doubtful; see the notes after them.", "structure": {"cell": {"a": 6.189, "b": 14.61, "c": 7.274}, "sites": [["Cs", "4c", 0, 0.0462, 0.25], ["Cs", "4c", 0, 0.7283, 0.25], ["V", "4c", 0, 0.3854, 0.25], ["F", "4c", 0, 0.2596, 0.25], ["F", "4c", 0, 0.5074, 0.25], ["F", "16h", 0.2182, 0.3823, 0.0708]], "relaxed_in": "r²SCAN+U (U = 1 eV on V)", "starting_structure": "a calculated one from the Materials Project"}, "values": {"refractive_index_at_long_wavelengths": 1.56, "electronic_permittivity": 2.42, "refractive_index_at_589_nm": 1.57, "refractive_index_at_589_nm_by_polarisation": {"along a": 1.57, "along b": 1.59, "along c": 1.55}, "birefringence_at_long_wavelengths": 0.034, "birefringence_at_589_nm": 0.037, "abbe_number": 56, "onset_of_direct_absorption_at_1_per_μm_eV": 6.13, "onset_above_band_gap_eV": 2.72, "onset_of_direct_absorption_at_10_per_μm_eV": 6.52, "direct_absorption_at_589_nm_per_μm": 0, "efficiency_of_an_ideal_solar_cell_0.5_μm_thick_by_direct_absorption_percent": 0.3}, "ground_state": {"method": "r²SCAN+U", "program": "dft", "energy_above_hull_meV_per_atom": 0, "magnetic_order": "ferromagnetic", "kind_of_order_is_decided_in_this_method": false}, "notes_on_the_results": {"notes": ["Every transition is moved up by 1.95 eV, which makes the least direct gap 3.41 eV, as in HSE06. That is also its band gap.", "The transition across r²SCAN+U's least direct gap, at a point near k = (0.57, 0, 0), is forbidden or nearly so: its Kane energy 2|p|²/m is under 0.01 eV. No transition at that point up to 3.0 eV higher has a mean Kane energy of 1 eV.", "Direct absorption that is under 1 per μm, but can still matter in a thick piece, begins at the least direct gap of 3.41 eV.", "Some polarisation reaches 1 per μm at 3.51 eV, but from 3.57 to 5.85 eV none does, and only at 6.32 eV do they all. By axis, it is first reached at 6.21 eV along a, 3.51 eV along b and 6.12 eV along c. In between, the strongest absorption falls back to 0.00 per μm, at 3.77 eV.", "Up to 10 eV, the mean ε₂, smoothed, has peaks of 1.6 at 6.7 eV, 1.5 at 7.8 eV and 1.4 at 8.6 eV.", "The shift exceeds the gap that it corrects, so the strength of the absorption near the edge is uncertain. Where that absorption is strong, the index is uncertain too, even at long wavelengths. In a magnet one shift for all transitions is crude, and those within an ion's own shell, which colour many such crystals, are missing.", "A weaker band lies below the main absorption, and the onset at 1 per μm may be either's.", "The remaining notes are on the crystal's structure and ground state.", "The magnetic order is undecided, since the lowest states are too close to rank with confidence."]}, "run_times": {"this_property": ["HSE06 single point with band energies (18 atoms, 36 k-points, bands at 5 k-points, spin-polarised): 62 s on 16 vCPUs (Intel Xeon).", "r²SCAN+U single point with independent-particle optics, 2 runs (18 atoms, 120 k-points, spin-polarised): 39 s (1 k-point for the optics, 35 empty bands) and 7.7 min (75 empty bands) on 16 vCPUs (AMD EPYC).", "Together these used 2.5 vCPU-hours."]}}